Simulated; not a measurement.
{"title": "Selective deposition: HfCl₄ [hafnium tetrachloride] on a layer of the inhibitor hexyne [3-hexyne] on bare Cu(111)", "layer": {"each_molecule_binds_by": "hexyne → C₆H₉* + ½ H₂", "molecules_in_the_full_cell": 4, "molecules_per_nm2": 2.7, "note": "The layer is taken as given here, whether or not it would form and last at a process's temperature."}, "notation": "A star marks what is bound to the surface, and an inhibitor's group is written as its formula in square brackets.", "series": [{"series": "Selective deposition: HfCl₄ [hafnium tetrachloride] on a layer of hexyne [3-hexyne] on each surface", "what_changes": "the surface"}, {"series": "Selective deposition: each precursor on a layer of hexyne [3-hexyne] on bare Cu(111)", "what_changes": "the precursor"}, {"series": "Selective deposition: HfCl₄ [hafnium tetrachloride] on a layer of each inhibitor on bare Cu(111)", "what_changes": "the inhibitor"}], "method": {"slab": "The slab was cut from the bulk crystal, with 4 atomic layers. The lowest 2 are held at the bulk's places. Its pattern was then repeated in a wider cell. Learned potentials proposed the layer's packing. For this record DFT relaxed all but the 54 held atoms of the slab's 168 (Cu₁₀₈C₂₄H₃₆), in a periodic cell of 13.08 by 13.08 Å at 120° (1.48 nm²) that is 27.5 Å high. Those atoms and that height are the full layer's.", "dft": "Plane-wave PAW DFT, with a cutoff of 510 eV (around which the plane waves fade out), a 2×2 mesh of k-points shifted from Γ by 0.5 and 0.5 of a step, Gaussian smearing of 0.2 eV and a dipole correction. Each gas is one molecule in a box, at the same cutoff. Structures were converged on r²SCAN+rVV10's own forces, to 0.05 eV/Å, or at worst 0.1, unless a doubt says otherwise, by our optimiser, in which a learned potential only chooses the next point. Each energy is then a single point with a search for lower electronic states, magnetic ones included. The values in optB88-vdW and rev-vdW-DF2 are such single points on r²SCAN+rVV10's structures, and not those methods' own minima or saddles.", "search": "The structures were proposed by the potential PET-MAD (PET-MAD-S 1.6, learned from r²SCAN without spin), with D3(BJ) added. For binding, the whole precursor was dropped on the layer from up to 32 starts, and the lowest were briefly annealed with the layer. A reaction's own start counts as bound too, unless the potential's way in to it has a hump that would hinder it. A lower start behind such a hump is noted, or listed as a reaction if it binds by over 1.8 eV. Each search's energies count from the lowest, in DFT, of a few forms of the layer alone, among them any lower one that it had itself made. These reactions were searched, unless a note says otherwise: the sort that is fastest on the clean face and up to two others, at the roomiest places that the layer leaves, and the likeliest of a few sorts of attack on the inhibitor. For each, the precursor was lowered into the layer from up to 32 starts, held with its bonds half made, and annealed. The lowest structures were climbed to saddles, or scanned along those bonds. Where the top was low, the precursor was also drawn back out by stages, to look for a higher point on its way in. DFT then converged the best path's top and its products, but didn't follow the path between them. A saddle has a negative curvature in DFT along the reacting bonds, and may have soft unstable motions besides. Where none was reached, the top is a structure that springs held, without the springs' energy, which can lie above or below the true saddle. Where the way in has a top too, the values are for the one whose free energy at 500 K is estimated to be higher, and each rate takes whichever is higher by its own method and temperature. A second learned potential also annealed some of the best structures, and its structure is used where DFT found that clearly lower. A lower pose or path, or another reaction altogether, may exist.", "states": "All of these are r²SCAN+rVV10's, unless a key names another method. An atom's number is its place in the cell, and a bonded neighbour is any atom within about 1.3 times the sum of the covalent radii, which at a saddle can be a mere contact. Energies count from the surface before the step, with any arriving gas far away. The dipole is the whole cell's, and is positive where its positive end is on top. The room above a site is the mean distance to the inhibitors' nearest heavy atom from points 1.5, 3 and 4.5 Å above it, each counted up to 6 Å. Positions are those of the precursor and the atoms that hold it, with the vacuum along +z.", "rates": "Rates are by transition-state theory, from each named method's energies on r²SCAN+rVV10's structures, with a value for each temperature. The spread is the range of the methods' logarithms. rev-vdW-DF2 and optB88-vdW are close kin, so their agreement shows little. Gases are ideal, with their translation, rigid rotation, symmetry number and spin. Vibrations from the clean face are r²SCAN+rVV10's harmonic ones for the same sort of state without the inhibitor, so they leave out any entropy that crowding takes. Estimated vibrations come from a rule of ours, which turns a gas's rigid motions into soft vibrations and is fitted to calculated ones, so their prefactors are only typical ones. On 919 calculated states, most of them outside that fit, it misses the free energy's thermal part by 12% on average (about 13-fold in a rate at 280 °C), and by far more with bulky ligands, so it's shifted to match a like calculated state where there is one. Every site is taken to cover 0.2 nm², to match the calculated one, to ignore its neighbours and to trap each molecule that strikes it while it's empty. Desorption follows from that by detailed balance. “At once” marks a constant over kT/h, about 10¹³ s⁻¹, where this theory fails and no spread is given. A reaction's rate is how fast an unreacted site is converted for good, if that were its only reaction. A product can fall back until its by-product leaves, or until a further step uses it up, which is assumed to take a second. Only the time that a site spends unreacted is counted, so a rate can exceed that step's. The rate includes the wait for a molecule, so it can't exceed the collisions, and methods that all reach that limit may still differ on the barrier. Tunnelling, other conformers and a weakly bound molecule's free gliding are left out, so the spread isn't the whole error. These are single steps on an ideal face, and not rates of growth."}, "known_errors": ["This method's transition states missed our check against measurements: r²SCAN+rVV10 put 18 of 19, mostly of small molecules on silicon and metals, lower against the gas than experiments do, and was off by 0.38 eV on average (76% of their mean size, or 3.7 decades in a rate at 250 °C), and rev-vdW-DF2 by 0.30 eV (59%). A second check judged r²SCAN+rVV10's mean errors by pass marks that we fixed beforehand. Its measurements are mostly of small molecules, and its desorptions mostly of weakly bound ones, near 200 K. The 55 free-energy barriers to desorption from metals were 22% off, mostly too high, which passes, but is no better than guessing one value for all (rev-vdW-DF2 was 30% off, mostly too low, and misses). Without Au and Ag r²SCAN+rVV10's error is 32%, which would miss. The 31 on bare oxides and graphite were 18% off, which passes (rev-vdW-DF2 was 29% off, and misses). The 20 prefactors of desorption were 1.5 decades off, mostly too high, which only just passes, but is no better than guessing one value for all. The 16 free-energy barriers to a first reaction on metals were 26% off, mostly too low, which misses (rev-vdW-DF2 was 26% off, mostly too low, and misses). The 14 free-energy barriers to a layer's decomposition on metals were 51% off, mostly too high, which misses, and is no better than guessing one value for all (rev-vdW-DF2 was 50% off, and misses). The worst was four times too high, in a perfect layer that left its fragments no free site, and 3 more layers gave no value. The 10 chances that a precursor reacts at a collision were 4.2 decades off, too high in 8, which misses, and is no better than guessing one value for all (rev-vdW-DF2 was 4.0 decades off, too high in 8, and misses). About half of those references are our estimates from the dose that saturates a face, whereas the calculation is for its best site. The 12 chances that H₂ or CH₄ reacts at a collision with a metal were 1.6 decades off, too high in 12, which passes (rev-vdW-DF2 was 1.0 decades off, too high in 10, and passes). The 43 full layers' densities were 27% off, which misses. On metals the outcome was right for 42 of 43 molecules that react on heating, and 18 of 27 that leave whole, which misses. Another 5 of its slowest cases hadn't ended. No rate was checked for a precursor of Mo, Ru or Hf, on a native oxide, or for any precursor on a layer.", "The layer is one packing in a small periodic cell, on an ideal slab, and a missing molecule repeats in every cell. A real layer has a range of gaps, and boundaries and dirt, and can spread aside to make room. A co-reactant can also change it, as by hydrolysing a silane's remaining ligands. So these numbers don't say whether a real film grows. No barrier in a layer has been checked against a measurement.", "Forty cases on layers were searched again, from another seed and with twice the effort. In r²SCAN+rVV10, 76 bound states moved by 0.06 eV on average (5% of the binding), and three were lower by 0.2 to 0.9 eV. 126 reactions' tops moved by 0.15 eV (13% of their mean distance from the gas's level): 12 were lower by 0.2 to 1.3 eV, and 14 higher by 0.2 to 1.0. So the fastest rate at 250 °C moved over a hundredfold on 17 of 75 faces. Both searches share their potentials and their rules for sites, and can miss the same path.", "Outside the rates, energies are electronic ones, extrapolated to no smearing, with no zero-point, thermal or entropy terms and no spin–orbit coupling. They hold for this slab and coverage, and the slab's size wasn't varied for this case.", "These are calculated steps on ideal slabs, and no forecast of whether or where a film grows, even where the methods agree. A rule that we built on such steps called 22 of 50 published cases of selective deposition rightly (44%), where always saying “no selectivity” gets 25."], "on_the_full_layer": {"the_layer_alone": {"room_above_the_roomiest_site_Å": 2.8, "work_function_eV": 3.19, "dipole_e_Å": 1.44}, "binding": {"doubts": ["Some of these results are doubtful; see the notes after them."], "value": {"quantity": "adsorption energy of the whole precursor, which is negative where it binds", "eV": {"r²SCAN+rVV10": -0.96, "optB88-vdW": -0.9, "rev-vdW-DF2": -0.65}, "agreement": "The slab's 3 methods with dispersion agree on the sign, and span 0.31 eV, or 32% of r²SCAN+rVV10's value."}, "held_by": "bonding of its Hf to an inhibitor's C and bonding of its Cl to the face's Cu", "shortest_distances_Å": {"its Cl to the face's Cu": 2.57, "its Hf to an inhibitor's C": 2.31}, "height_of_its_Hf_above_the_undisturbed_layer's_highest_heavy_atom_Å": 0.2, "bader_charge_of_the_bound_molecule_e": -0.2, "notes_on_the_results": {"doubts": ["The search moved inhibitors by up to 1.9 Å across the face, and the energies include that. No barrier to those moves was calculated, so the layer may block more than this shows."]}}, "reactions": [{"sort": "scission of its Hf–Cl bond", "equation": "HfCl₄ → HfCl₃* + Cl*", "outcome": "DFT converged a saddle, which in the learned potential leads from the whole precursor to the products.", "doubts": ["Some of these results are doubtful; see the notes after them."], "values": [{"quantity": "energy of the saddle, from the layer and the gas apart", "eV": {"r²SCAN+rVV10": -0.56, "optB88-vdW": -0.44, "rev-vdW-DF2": -0.24}, "agreement": "The slab's 3 methods with dispersion agree on the sign, and span 0.32 eV, or 57% of r²SCAN+rVV10's value."}, {"quantity": "barrier, from the bound precursor to the saddle", "eV": {"r²SCAN+rVV10": 0.41, "optB88-vdW": 0.45, "rev-vdW-DF2": 0.41}, "agreement": "The slab's 3 methods with dispersion span 0.04 eV, or 10% of r²SCAN+rVV10's value."}, {"quantity": "that top less the same reaction's on the clean face, each from its own reactants apart, in its own cell and at its own best site, which needn't be the same one", "eV": {"r²SCAN+rVV10": 0.55, "optB88-vdW": 0.26, "rev-vdW-DF2": 0.4}, "agreement": "The slab's 3 methods with dispersion agree on the sign, and span 0.29 eV, or 53% of r²SCAN+rVV10's value."}, {"quantity": "reaction energy with all the products on the surface, from the layer and the gas apart", "eV": {"r²SCAN+rVV10": -0.68, "optB88-vdW": -0.53, "rev-vdW-DF2": -0.35}, "agreement": "The slab's 3 methods with dispersion agree on the sign, and span 0.33 eV, or 49% of r²SCAN+rVV10's value."}], "states": [{"state": "the reaction's top", "energy_eV": -0.56, "lengths_Å": {"Hf169–Cl171": 3.48, "Cl171–Cu102": 2.57}, "height_of_its_Hf_above_the_undisturbed_layer's_highest_heavy_atom_Å": 0.5, "bonded_neighbours_Å": {"Cu102": "9 Cu at 2.47 to 2.60, Cl171 2.57", "Hf169": "C155 2.18, C154 2.84, Cl170 2.30, Cl172 2.32, Cl173 2.33", "Cl171": "Cu105 2.48, Cu102 2.57, Cu101 2.62"}, "bader_charges_e": {"Cu102": 0.1, "Hf169": 2.33, "Cl171": -0.65}, "work_function_eV": 4.03, "dipole_e_Å": 0.76}, {"state": "the products on the surface", "energy_eV": -0.68, "lengths_Å": {"Hf169–Cl171": 4.62, "Cl171–Cu102": 2.45}, "height_of_its_Hf_above_the_undisturbed_layer's_highest_heavy_atom_Å": 0.8, "bonded_neighbours_Å": {"Cu102": "Cl171 2.45, 9 Cu at 2.46 to 2.61", "Hf169": "C155 2.17, C154 2.66, Cl170 2.32, Cl173 2.33, Cl172 2.33", "Cl171": "Cu101 2.40, Cu102 2.45, Cu105 2.54"}, "bader_charges_e": {"Cu102": 0.12, "Hf169": 2.31, "Cl171": -0.61}, "work_function_eV": 3.95, "dipole_e_Å": 0.82}], "positions_Å": {"the reaction's top": "Cu101 0.69 8.84 12.14; Cu102 2.88 10.03 12.13; Cu105 2.88 7.55 12.16; C154 6.83 9.32 15.19; C155 5.57 8.52 14.82; Hf169 4.63 8.48 16.78; Cl170 3.45 6.66 17.55; Cl171 2.25 8.72 14.25; Cl172 6.38 8.44 18.31; Cl173 3.43 10.43 17.23"}, "notes_on_the_results": {"doubts": ["The search moved inhibitors by up to 1.9 Å across the face, and the energies include that. No barrier to those moves was calculated, so the layer may block more than this shows."]}}], "not_searched": ["No attack on the inhibitor was searched, since none of the usual sorts suits it and this precursor."], "rates": {"celsius": [150, 250, 350], "gas_pressure_Pa": 10, "log10_collisions_with_a_site_per_second": [4.2, 4.1, 4.1], "the_whole_molecule": {"vibrations": "estimated", "entropy_of_adsorption_J_per_mol_K_at_250_C_and_1_bar": -171, "desorption": {"log10_prefactor_per_second_at_250_C": 16.8, "arrhenius_activation_energy_eV_at_250_C": {"r²SCAN+rVV10": 0.9, "rev-vdW-DF2": 0.59, "optB88-vdW": 0.83}, "log10_rate_constant_per_second": {"r²SCAN+rVV10": [6.1, 8.2, 9.5], "rev-vdW-DF2": [9.8, 11.2, 12.1], "optB88-vdW": [6.9, 8.8, 10.1], "spread": [3.7, 3.0, 2.6]}}, "log10_share_of_sites_taken_if_it_did_not_react": {"r²SCAN+rVV10": [-1.9, -4.0, -5.5], "rev-vdW-DF2": [-5.7, -7.1, -8.0], "optB88-vdW": [-2.7, -4.7, -6.0], "spread": [3.8, 3.1, 2.5]}}, "reactions": [{"equation": "HfCl₄ → HfCl₃* + Cl*", "note": "By r²SCAN+rVV10 at 150 °C its product mostly falls back, so its rate rests on the assumed further step, and would be higher if that is quicker.", "vibrations": "from the clean face and estimated", "over_its_transition_state_from_the_bound_molecule": {"log10_prefactor_per_second_at_250_C": 13.1, "arrhenius_activation_energy_eV_at_250_C": {"r²SCAN+rVV10": 0.45, "rev-vdW-DF2": 0.46, "optB88-vdW": 0.5}, "log10_rate_constant_per_second": {"r²SCAN+rVV10": [7.8, 8.8, 9.5], "rev-vdW-DF2": [7.6, 8.7, 9.4], "optB88-vdW": [7.2, 8.3, 9.1], "spread": [0.6, 0.5, 0.4]}}, "log10_reverse_rate_constant_per_second": {"r²SCAN+rVV10": [10.8, 11.1, 11.3], "rev-vdW-DF2": [10.9, 11.2, 11.4], "optB88-vdW": [11.2, 11.4, 11.5], "spread": [0.4, 0.3, 0.2]}, "log10_rate_of_first_reaching_its_product_per_site_per_second": {"r²SCAN+rVV10": [4.1, 4.0, 3.7], "rev-vdW-DF2": [2.0, 1.6, 1.4], "optB88-vdW": [4.0, 3.5, 3.0], "spread": [2.1, 2.4, 2.3]}, "log10_rate_per_site_per_second": {"r²SCAN+rVV10": [-5.0, -6.4, -7.3], "rev-vdW-DF2": [-8.9, -9.6, -9.9], "optB88-vdW": [-6.8, -7.8, -8.5], "spread": [3.9, 3.2, 2.6]}}]}}, "on_the_layer_with_one_molecule_missing": {"the_layer_alone": {"room_above_the_roomiest_site_Å": 3.1, "work_function_eV": 3.39, "dipole_e_Å": 1.29}, "binding": {"value": {"quantity": "adsorption energy of the whole precursor, which is negative where it binds", "eV": {"r²SCAN+rVV10": -1.57, "optB88-vdW": -1.14, "rev-vdW-DF2": -1.01}, "agreement": "The slab's 3 methods with dispersion agree on the sign, and span 0.56 eV, or 36% of r²SCAN+rVV10's value."}, "held_by": "bonding of its Hf to an inhibitor's C, bonding of its Hf to the face's Cu and bonding of its Cl to the face's Cu", "shortest_distances_Å": {"its Cl to the face's Cu": 2.39, "its Hf to the face's Cu": 2.73, "its Hf to an inhibitor's C": 2.26}, "height_of_its_Hf_above_the_undisturbed_layer's_highest_heavy_atom_Å": -0.9, "bader_charge_of_the_bound_molecule_e": -0.26}, "reactions": [{"sort": "scission of its Hf–Cl bond", "equation": "HfCl₄ → HfCl₃* + Cl*", "outcome": "Its products didn't keep their bonds as DFT relaxed them."}], "not_searched": ["No further reaction was searched, since in the learned potential the precursor reacts freely with the face itself."], "rates": {"celsius": [150, 250, 350], "gas_pressure_Pa": 10, "log10_collisions_with_a_site_per_second": [4.2, 4.1, 4.1], "the_whole_molecule": {"vibrations": "estimated", "entropy_of_adsorption_J_per_mol_K_at_250_C_and_1_bar": -171, "desorption": {"log10_prefactor_per_second_at_250_C": 16.8, "arrhenius_activation_energy_eV_at_250_C": {"r²SCAN+rVV10": 1.51, "rev-vdW-DF2": 0.95, "optB88-vdW": 1.07}, "log10_rate_constant_per_second": {"r²SCAN+rVV10": [-1.2, 2.3, 4.6], "rev-vdW-DF2": [5.5, 7.7, 9.2], "optB88-vdW": [4.0, 6.5, 8.1], "spread": [6.7, 5.4, 4.6]}}, "log10_share_of_sites_taken_if_it_did_not_react": {"r²SCAN+rVV10": [0.0, 0.0, -0.6], "rev-vdW-DF2": [-1.4, -3.6, -5.1], "optB88-vdW": [-0.2, -2.4, -4.1], "spread": [1.4, 3.6, 4.5]}}}, "notes_on_the_results": {"doubts": ["No reaction with lasting products was found, which doesn't show that there is none."]}}, "run_times": ["annealing of the layer with the learned potential PET-MAD and D3(BJ), 2 runs (153 to 168 atoms): 772 to 886 s each on 16 vCPUs (AMD EPYC).", "search for the precursor's poses on the layer with the learned potential PET-MAD and D3(BJ), 2 runs (158 to 173 atoms): 1,108 to 1,226 s each on 16 vCPUs (AMD EPYC).", "search for the precursor's reaction in the layer with the learned potential PET-MAD and D3(BJ), 2 runs (158 to 173 atoms): 5,025 to 5,398 s each on 16 vCPUs (AMD EPYC).", "r²SCAN+rVV10 relaxation of a molecule in the DFT code, with the learned potential PET-MAD choosing the steps (5 atoms): 25 s on 8 vCPUs (AMD EPYC).", "r²SCAN+rVV10 single point of a molecule in the DFT code, with a search for lower electronic states (5 atoms): 30 s on 8 vCPUs (AMD EPYC).", "r²SCAN+rVV10 relaxation, with the learned potential PET-MAD choosing the steps, 8 runs (153 to 173 atoms): 79 to 868 s each on 16 vCPUs (AMD EPYC, Intel Xeon).", "anneals by molecular dynamics, and relaxations with a learned potential, and not DFT, 6 runs (158 to 173 atoms): 144 to 192 s each on one shared H100.", "r²SCAN+rVV10 single point, with a search for lower electronic states, 8 runs (153 to 173 atoms): 1,246 to 3,170 s each on 16 vCPUs (AMD EPYC, Intel Xeon).", "r²SCAN+rVV10 search for a saddle in the DFT code, with the learned potential PET-MAD choosing the steps, 3 runs (158 to 173 atoms): 773 to 1,218 s each on 16 vCPUs (AMD EPYC).", "rev-vdW-DF2 single point, with a search for lower electronic states, 8 runs (153 to 173 atoms): 625 to 1,276 s each on 16 vCPUs (AMD EPYC, Intel Xeon).", "optB88-vdW single point, with a search for lower electronic states, 8 runs (153 to 173 atoms): 663 to 1,332 s each on 16 vCPUs (AMD EPYC, Intel Xeon).", "rev-vdW-DF2 single point of a molecule in the DFT code, with a search for lower electronic states (5 atoms): 24 s on 8 vCPUs (AMD EPYC).", "optB88-vdW single point of a molecule in the DFT code, with a search for lower electronic states (5 atoms): 24 s on 8 vCPUs (AMD EPYC)."]}